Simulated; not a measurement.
{"formula": "Ta2WRh9", "space_group": "P4/mmm", "property": "relaxed structure and formation energy", "method": {"name": "r²SCAN", "program": "dft", "known_error": "On alloys and other crystals with few anions or none in our tests, it missed measured formation enthalpies by 0.05 eV per atom and volumes by 1.5% on average. Its competing phases and elements may have used any of our builds. Put on one zero, their energies agreed within 0.13 meV per atom in nine of ten, but about one magnetic run in fifty ended in another state."}, "notes": ["A learned potential took the relaxation's first steps, and DFT finished it. No distortion of lower symmetry was looked for, except any that an order of spins or orbitals brings, so the crystal may be unstable against one.", "The values with spin–orbit coupling rest on a further run, with no atom moved. All the others leave it out.", "The hull is built from a list of measured and predicted phases of these elements, in the same method. Most of those were relaxed by a learned potential and then loosely by DFT, which in a few left the potential's cell as it was.", "In our tests the cohesive energies of 22 transition metals missed by 0.4 eV per atom on average, and a compound carries its elements' errors in proportion.", "The states at the Fermi level are averaged over about 0.1 eV.", "A label such as Rh1 counts that element's sites, in the structure's order.", "The formation energy is relative to bcc Ta, bcc W and fcc Rh.", "Our list of phases has no other structure of this formula, so none was compared."], "values": {"formation_energy_eV_per_atom": -0.519, "energy_above_hull_meV_per_atom": 7, "cohesive_energy_eV_per_atom": 6.59, "band_gap_eV": 0.0, "states_at_fermi_level_per_eV_per_atom": 0.48, "unenhanced_sommerfeld_coefficient_mJ_per_K2_per_mol_of_atoms": 1.13, "density_g_per_cm3": 14.23, "volume_Å3_per_atom": 14.31, "magnetic_order": "none", "formation_energy_with_spin_orbit_eV_per_atom": -0.517, "band_gap_with_spin_orbit_eV": 0.0, "states_at_fermi_level_with_spin_orbit_per_eV_per_atom": 0.48, "dimensions_of_bonding": 3, "is_polar": false, "nearest_neighbours_Å": {"Rh–Rh": 2.69, "W–Rh": 2.69, "Ta–Rh": 2.72}, "neighbours": {"Ta": "12 Rh (8 at 2.72 and 4 at 2.77 Å) [cuboctahedron]", "W": "12 Rh (8 at 2.69 and 4 at 2.72 Å) [cuboctahedron]", "Rh1": "8 Rh at 2.69 Å and 4 W at 2.72 Å [cuboctahedron]", "Rh2": "4 Ta at 2.72 Å and 8 Rh (4 at 2.72 and 4 at 2.74 Å) [cuboctahedron]", "Rh3": "4 Ta at 2.72 Å and 8 Rh (4 at 2.74 and 4 at 2.75 Å) [cuboctahedron]", "Rh4": "2 W at 2.69 Å, 8 Rh (2 at 2.69, 4 at 2.72 and 2 at 2.75 Å) and 2 Ta at 2.77 Å [cuboctahedron]"}, "shortest_distances_of_other_pairs_Å": {"Ta–Ta": 3.83, "W–W": 3.85, "Ta–W": 3.87}, "lowest_mixture_of_other_formulas": [{"formula": "TaRh3", "space_group": "Pm-3m", "share_of_atoms": 0.667, "formation_energy_eV_per_atom": -0.649, "structure_is_from": "the Materials Project"}, {"formula": "WRh3", "space_group": "P6_3/mmc", "share_of_atoms": 0.333, "formation_energy_eV_per_atom": -0.28, "structure_is_from": "the Materials Project"}], "energy_above_that_mixture_meV_per_atom": 7}, "structure": {"cell": {"a": 3.853, "c": 11.568}, "sites": [["Ta", "2g", 0, 0, 0.3345], ["W", "1a", 0, 0, 0], ["Rh", "1c", 0.5, 0.5, 0], ["Rh", "2e", 0, 0.5, 0.5], ["Rh", "2h", 0.5, 0.5, 0.3316], ["Rh", "4i", 0, 0.5, 0.1625]], "relaxed_in": "r²SCAN", "before_relaxation": {"source": "a calculated one from the Alexandria database", "space_group": "P4/mmm", "cell": {"a": 3.888, "c": 11.67}, "sites": [["Ta", "2g", 0, 0, 0.3346], ["W", "1a", 0, 0, 0], ["Rh", "1c", 0.5, 0.5, 0], ["Rh", "2e", 0, 0.5, 0.5], ["Rh", "2h", 0.5, 0.5, 0.3316], ["Rh", "4i", 0, 0.5, 0.1627]]}}, "notes_on_the_results": {"notes": ["No lower state came from starting with parallel spins."]}, "run_times": {"relaxation_and_ground_state": ["The learned potential PET-MAD, first guess at the structure, which DFT may not use (12 atoms): 19 s on 4 vCPUs (AMD EPYC).", "r²SCAN single point, 5 runs (12 atoms): from 11 s (50 k-points, spin-polarised) to 29 s (243 k-points, spin-polarised, light settings) on 4 vCPUs, summing to 92 s.", "r²SCAN relaxation, 2 runs (12 atoms): 13 s (256 k-points, 5 steps) and 14 s (486 k-points, 4 steps) on 16 vCPUs (AMD EPYC).", "r²SCAN single point with band energies (12 atoms, 256 k-points, bands at 126 k-points): 5 s on 16 vCPUs (AMD EPYC).", "r²SCAN single point with density of states (12 atoms, 128 k-points, 1,024-point k-mesh for the density of states): 17 s on 4 vCPUs (AMD EPYC).", "r²SCAN+SOC single point with density of states (12 atoms, 128 k-points, 1,024-point k-mesh for the density of states): 24 s on 16 vCPUs (AMD EPYC).", "Together these used 23 vCPU-minutes."]}}